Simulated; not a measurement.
{"formula": "C3H5N7O7", "space_group": "Pc", "property": "electric field gradients and quadrupole couplings", "method": {"name": "r²SCAN+rVV10", "program": "dft", "known_error": "In our tests on 74 crystals, 83 quadrupole couplings of various elements lay typically 10% from the measured ones, and within 25% four times in five, though small ones can be far off."}, "notes": ["The gradients are for atoms at rest. Vzz is the tensor's principal value of largest size. A coupling is the size of eQVzz/h, for the isotope's tabulated quadrupole moment Q (Stone, IAEA, INDC(NDS)-0833, 2021). A site's number counts its element's sites in the structure's order.", "Our tests had no ²H, and no ¹⁴N in a molecule. Where water or a CH₃, NH₃ or NH₄ group turns, a measured coupling is an average, and can be far smaller.", "The remaining notes are on the crystal's structure and ground state.", "In a crystal of molecules, the gap in r²SCAN+rVV10 was typically 35 to 45% narrower than by G₀W₀ in our tests."], "caution": "Some of these results are doubtful; see the notes after them.", "structure": {"cell": {"a": 4.901, "b": 9.988, "c": 9.595, "beta": 116.02}, "sites": [["C", "2a", 0, 0.0049, 0], ["C", "2a", 0.118, 0.1319, 0.031], ["C", "2a", 0.2644, 0.212, 0.5745], ["H", "2a", 0.5634, 0.5025, 0.1853], ["H", "2a", 0.5871, 0.426, 0.3491], ["H", "2a", 0.6506, 0.2716, 0.1969], ["H", "2a", 0.7737, 0.0347, 0.4394], ["H", "2a", 0.8867, 0.4911, 0.8522], ["O", "2a", 0.0101, 0.2047, 0.7188], ["O", "2a", 0.1243, 0.3576, 0.0109], ["O", "2a", 0.1366, 0.4012, 0.6684], ["O", "2a", 0.4323, 0.3983, 0.4959], ["O", "2a", 0.4609, 0.2034, 0.4031], ["O", "2a", 0.6893, 0.2549, 0.9107], ["O", "2a", 0.8221, 0.3355, 0.2463], ["N", "2a", 0.1333, 0.2777, 0.6585], ["N", "2a", 0.2477, 0.0728, 0.5686], ["N", "2a", 0.3902, 0.274, 0.4894], ["N", "2a", 0.4227, 0.1265, 0.1138], ["N", "2a", 0.5061, 0.0034, 0.1399], ["N", "2a", 0.7032, 0.4502, 0.2841], ["N", "2a", 0.9663, 0.2562, 0.9817]], "relaxed_in": "r²SCAN+rVV10", "starting_structure": "a measured one from the Crystallography Open Database"}, "values": {"sites": {"C1": {"Vzz_1e21_V_per_m2": -3.1, "asymmetry": 0.5}, "C2": {"Vzz_1e21_V_per_m2": 1.89, "asymmetry": 0.19}, "C3": {"Vzz_1e21_V_per_m2": -5.78, "asymmetry": 0.11}, "H1": {"Vzz_1e21_V_per_m2": 2.64, "asymmetry": 0.1, "isotope": "2H", "quadrupole_coupling_size_MHz": 0.183, "highest_NQR_line_MHz": 0.142}, "H2": {"Vzz_1e21_V_per_m2": 2.5, "asymmetry": 0.08, "isotope": "2H", "quadrupole_coupling_size_MHz": 0.173, "highest_NQR_line_MHz": 0.133}, "H3": {"Vzz_1e21_V_per_m2": 2.89, "asymmetry": 0.26, "isotope": "2H", "quadrupole_coupling_size_MHz": 0.199, "highest_NQR_line_MHz": 0.163}, "H4": {"Vzz_1e21_V_per_m2": 2.81, "asymmetry": 0.07, "isotope": "2H", "quadrupole_coupling_size_MHz": 0.194, "highest_NQR_line_MHz": 0.149}, "H5": {"Vzz_1e21_V_per_m2": 2.78, "asymmetry": 0.1, "isotope": "2H", "quadrupole_coupling_size_MHz": 0.192, "highest_NQR_line_MHz": 0.149}, "O1": {"Vzz_1e21_V_per_m2": -20.9, "asymmetry": 0.94, "isotope": "17O", "quadrupole_coupling_size_MHz": 12.9, "highest_NQR_line_MHz": 3.44}, "O2": {"Vzz_1e21_V_per_m2": -20.9, "asymmetry": 0.79, "isotope": "17O", "quadrupole_coupling_size_MHz": 13.0, "highest_NQR_line_MHz": 3.55}, "O3": {"Vzz_1e21_V_per_m2": -20.9, "asymmetry": 0.95, "isotope": "17O", "quadrupole_coupling_size_MHz": 13.0, "highest_NQR_line_MHz": 3.46}, "O4": {"Vzz_1e21_V_per_m2": 21.5, "asymmetry": 0.75, "isotope": "17O", "quadrupole_coupling_size_MHz": 13.3, "highest_NQR_line_MHz": 3.67}, "O5": {"Vzz_1e21_V_per_m2": 21.1, "asymmetry": 0.87, "isotope": "17O", "quadrupole_coupling_size_MHz": 13.1, "highest_NQR_line_MHz": 3.54}, "O6": {"Vzz_1e21_V_per_m2": -21.9, "asymmetry": 0.69, "isotope": "17O", "quadrupole_coupling_size_MHz": 13.6, "highest_NQR_line_MHz": 3.78}, "O7": {"Vzz_1e21_V_per_m2": 26.5, "asymmetry": 0.75, "isotope": "17O", "quadrupole_coupling_size_MHz": 16.4, "highest_NQR_line_MHz": 4.53}, "N1": {"Vzz_1e21_V_per_m2": 1.11, "asymmetry": 0.67, "Vzz_axis": "at 28° to its shortest bond (to O)", "isotope": "14N", "quadrupole_coupling_size_MHz": 0.551, "highest_NQR_line_MHz": 0.506}, "N2": {"Vzz_1e21_V_per_m2": -6.62, "asymmetry": 0.38, "Vzz_axis": "at 88° to its shortest bond (to C)", "isotope": "14N", "quadrupole_coupling_size_MHz": 3.27, "highest_NQR_line_MHz": 2.76}, "N3": {"Vzz_1e21_V_per_m2": 1.7, "asymmetry": 0.41, "Vzz_axis": "at 32° to its shortest bond (to O)", "isotope": "14N", "quadrupole_coupling_size_MHz": 0.84, "highest_NQR_line_MHz": 0.717}, "N4": {"Vzz_1e21_V_per_m2": -8.74, "asymmetry": 0.15, "Vzz_axis": "at 63° to its shortest bond (to N)", "isotope": "14N", "quadrupole_coupling_size_MHz": 4.32, "highest_NQR_line_MHz": 3.41}, "N5": {"Vzz_1e21_V_per_m2": -8.8, "asymmetry": 0.83, "Vzz_axis": "at 44° to its shortest bond (to N)", "isotope": "14N", "quadrupole_coupling_size_MHz": 4.35, "highest_NQR_line_MHz": 4.16}, "N6": {"Vzz_1e21_V_per_m2": 8.54, "asymmetry": 0.01, "Vzz_axis": "towards a neighbouring O", "isotope": "14N", "quadrupole_coupling_size_MHz": 4.22, "highest_NQR_line_MHz": 3.17}, "N7": {"Vzz_1e21_V_per_m2": -1.64, "asymmetry": 0.47, "Vzz_axis": "at 60° to its shortest bond (to O)", "isotope": "14N", "quadrupole_coupling_size_MHz": 0.811, "highest_NQR_line_MHz": 0.703}}}, "ground_state": {"method": "r²SCAN+rVV10", "program": "dft", "energy_above_hull_meV_per_atom": 700, "magnetic_order": "none"}, "notes_on_the_results": {"notes": ["By Löwdin's projections, N4's p orbital along the axis of Vzz holds 1.51 electrons, and the two across it 1.10 each on average; N5's p orbital along the axis of Vzz holds 1.44 electrons, and the two across it 1.05 each on average; N6's p orbital along the axis of Vzz holds 1.00 electrons, and the two across it 1.42 each on average. These counts move charge from anions to cations, so they compare only between sites with like neighbours, and to about 0.03 electron. In our tests such counts followed large changes of a gradient, but not always those of about 10%.", "Where the asymmetry is near 1, Vzz's sign and axis say little."]}, "run_times": {"this_property": ["r²SCAN+rVV10 single point with electric field gradients (44 atoms, 96 k-points): 23 s on 16 vCPUs (AMD EPYC).", "r²SCAN+rVV10 single point (44 atoms, 96 k-points): 50 s on 16 vCPUs (Intel Xeon).", "Together these used 19 vCPU-minutes."]}}